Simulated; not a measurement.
{"formula": "Na2UMoO6", "space_group": "P2_1/c", "property": "magnetic ordering temperature, exchange couplings and magnons", "method": {"name": "r²SCAN+U (U = 1 eV on uranium and 2.7 eV on Mo) fit to collinear orders' energies, with a classical Monte Carlo", "program": "The DFT code and UppASD 6.0.2", "known_error": "On oxides and fluorides with a U it was mostly too low, and came within a quarter of the measured ordering temperature for 7 of 9 in our first test but only 1 of 11 in a second, where it gave 0.1 to 2 times the measured one, and it was far too high for a ferromagnetic iodide."}, "notes": ["The couplings are from the energies of collinear orders, with the relaxed crystal held. 17 runs were made, in cells of up to 40 atoms. The k-meshes have 36 to 72 points.", "The Curie–Weiss temperature is much rougher than an ordering temperature, and can have the wrong sign where couplings compete.", "A coupling's neighbours are the number of such pairs that an atom of its first site has, on average.", "With the same couplings, quantum spins S would have mean-field and Curie–Weiss temperatures (S + 1)/S times as large as these classical ones.", "With a U the couplings and magnons may still be too strong. Classical spins order too low, which can hide that in the temperature.", "The values leave out spin–orbit coupling.", "The remaining notes are on the crystal's structure and ground state.", "The gap in r²SCAN+U may be too narrow, but a U on Mo or W can also open a gap in a crystal that is really a metal.", "r²SCAN+U can choose the wrong magnetic order, or give one to a crystal that really has none."], "values": {"curie_temperature_K": 55, "mean_field_temperature_K": 72, "curie_weiss_temperature_K": 72, "model_keeps_the_order": true, "magnon_bandwidth_meV": 32, "spin_wave_stiffness_meV_Å2": 129, "exchange_stiffness_pJ_per_m": 0.82, "mean_spins_with_what_they_induce_μB": {"Mo": 2.0}, "chief_couplings": [{"pair": "Mo–Mo", "distance_Å": 5.6, "neighbours": 2, "J_meV": -0.9}, {"pair": "Mo–Mo", "distance_Å": 5.64, "neighbours": 4, "J_meV": 2.55}, {"pair": "Mo–Mo", "distance_Å": 5.64, "neighbours": 4, "J_meV": 1.5}, {"pair": "Mo–Mo", "distance_Å": 5.68, "neighbours": 2, "J_meV": -1.62}, {"pair": "Mo–Mo", "distance_Å": 7.97, "neighbours": 2, "J_meV": 2.47}, {"pair": "Mo–Mo", "distance_Å": 7.97, "neighbours": 2, "J_meV": 1.33}]}, "structure": {"cell": {"a": 5.595, "b": 5.681, "c": 9.727, "beta": 124.94}, "sites": [["Na", "4e", 0.2425, 0.0348, 0.7499], ["U", "2a", 0, 0, 0], ["Mo", "2d", 0.5, 0, 0.5], ["O", "4e", 0.154, 0.2095, 0.4542], ["O", "4e", 0.2577, 0.7132, 0.4538], ["O", "4e", 0.3439, 0.0258, 0.2574]], "relaxed_in": "r²SCAN+U (U = 1 eV on uranium and 2.7 eV on Mo)", "starting_structure": "a calculated one from the Alexandria database"}, "ground_state": {"method": "r²SCAN+U", "program": "dft", "energy_above_hull_meV_per_atom": 81, "magnetic_order": "ferromagnetic"}, "notes_on_the_results": {"notes": ["They are fitted to E = −Σ J e·e over pairs of unit vectors, so a positive J favours parallel spins. There are 6 couplings, out to 8.0 Å, which take in those of longer bonds. The fit has no separate term for one bond within that reach, at 7.97 Å, so its coupling is either missing or taken in by others. The fit misses the energies by 0.03 meV per spin, where those energies span 16 meV per spin.", "All of one atom's couplings add up to: Mo +18.7 meV.", "In the model this order is stable against every small turn, so no spiral, canting or other order lies lower.", "The magnons are from linear spin-wave theory without anisotropy. Their stiffness is the geometric mean of three principal values that run from 93 to 220 meV Å².", "The remaining notes are on the crystal's structure and ground state.", "The gap depends on the magnetic order: on the k-points of the final runs in r²SCAN+U, an order with opposed spins at +3.1 meV per Mo has a gap about 0.5 eV wider than the given order's."]}, "run_times": {"this_property": ["r²SCAN+U single point, 17 runs (spin-polarised): from 30 s (20 atoms, 72 k-points) to 4.0 min (40 atoms, 45 k-points) on 16 vCPUs (Intel Xeon), summing to 31 min.", "UppASD, classical Heisenberg Monte Carlo temperature scan with the model's ground state and spin waves (2 spins and 16 couplings per cell, supercells of some thousands of spins): 19 s on 16 vCPUs (AMD EPYC).", "Together these used 8.3 vCPU-hours."]}}